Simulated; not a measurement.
{"formula": "Y3MgPd3", "space_group": "Cmcm", "property": "electric field gradients and quadrupole couplings", "method": {"name": "r²SCAN", "program": "our DFT code", "known_error": "In our tests on 74 crystals, 83 quadrupole couplings of various elements lay typically 10% from the measured ones, and within 25% four times in five, though small ones can be far off."}, "notes": ["The gradients are for atoms at rest. Vzz is the tensor's principal value of largest size. A coupling is the size of eQVzz/h, for the isotope's tabulated quadrupole moment Q (Stone, IAEA, INDC(NDS)-0833, 2021). A site's number counts its element's sites in the structure's order."], "caution": "Some of these results are doubtful; see the notes after them.", "structure": {"cell": {"a": 4.204, "b": 10.473, "c": 14.101}, "sites": [["Y", "4c", 0, 0.0318, 0.25], ["Y", "8f", 0, 0.3039, 0.1068], ["Mg", "4a", 0, 0, 0], ["Pd", "4c", 0, 0.7563, 0.25], ["Pd", "8f", 0, 0.4064, 0.593]], "relaxed_in": "r²SCAN", "starting_structure": "a calculated one from the Alexandria database"}, "values": {"sites": {"Y1": {"Vzz_1e21_V_per_m2": null}, "Y2": {"Vzz_1e21_V_per_m2": 1.42, "asymmetry": 0.11}, "Mg": {"Vzz_1e21_V_per_m2": 2.59, "asymmetry": 0.17, "Vzz_axis": "at 88° to its shortest bond (to Pd)", "isotope": "25Mg", "quadrupole_coupling_size_MHz": 12.5, "highest_NQR_line_MHz": 3.72}, "Pd1": {"Vzz_1e21_V_per_m2": 7.14, "asymmetry": 0.57, "isotope": "105Pd", "quadrupole_coupling_size_MHz": 114, "highest_NQR_line_MHz": 32.4}, "Pd2": {"Vzz_1e21_V_per_m2": 8.26, "asymmetry": 0.66, "isotope": "105Pd", "quadrupole_coupling_size_MHz": 132, "highest_NQR_line_MHz": 36.9}}}, "ground_state": {"method": "r²SCAN", "program": "our DFT code", "energy_above_hull_meV_per_atom": 41, "magnetic_order": "none"}, "notes_on_the_results": {"notes": ["In 10²¹ V/m², Vzz comes out as −0.2 (asymmetry 0.13) at Y1. That isn't given as a value, since it changes much with the k-points.", "The gradient at Pd1 and Pd2 is what is left of large parts that cancel. In our repeats of gradients over 0.3 × 10²¹ V/m² that passed our other checks, our DFT code's and VASP's sizes differed by over a quarter at 3 of 36 sites of Pd and 12 of 55 of Pt.", "At Y2, Pd1 and Pd2, a coarser mesh of k-points may change the gradient by up to a quarter, or by 0.04 × 10²¹ V/m² where it is small."]}, "run_times": {"this_property": ["Our DFT code, r²SCAN single point with electric field gradients, 2 runs (14 atoms): 13 s (288 k-points) and 23 s (648 k-points) on 16 vCPUs (AMD EPYC)."]}}